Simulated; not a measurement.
{"formula": "YZrCu", "space_group": "Cmcm", "property": "optical response and colour of a metal", "method": {"name": "r²SCAN", "program": "dft", "known_error": "In our tests on 21 metals, its reflectance near 633 nm missed the measured one by 4 percentage points in the median, but by 19 to 28 in copper, TiN and AuAl₂, and in an earlier test by 38 in VN."}, "notes": ["The spectrum is that of independent particles, without local fields or spin–orbit coupling. The free electrons' damping isn't calculated, but taken as 0.1 eV. The transitions between bands are smeared by 0.1 eV, and their lifetimes, which would smooth peaks and dips, are left out.", "A reflectance is a flat surface's at normal incidence, and the colour is that of its mirror reflection in daylight. They and ε are means over polarisations. The film is free-standing and has that mean ε, and the sunlight is AM1.5G. The sphere is far smaller than the wavelength, and a value for a range is a mean over photon energy.", "r²SCAN puts the filled d bands of Cu too high, so any transitions from them begin too low, in a true metal by some tenths of an eV.", "The lowest plasmon is taken as the first energy at which ε₁ rises through zero with an ε₂ under 2, or under 5 if that zero is sharp. The strongest peak of energy loss can lie far higher. Over 8 eV ε₁ often grazes zero, so the plasmon can be many eV wide, and another zero could have counted. Its energy hasn't been tested against measurement."], "structure": {"cell": {"a": 3.406, "b": 17.425, "c": 4.432}, "sites": [["Y", "4c", 0, 0.0947, 0.25], ["Zr", "4c", 0, 0.2873, 0.25], ["Cu", "4c", 0, 0.458, 0.25]], "relaxed_in": "r²SCAN", "starting_structure": "a calculated one from the Alexandria database"}, "values": {"unscreened_plasma_energy_of_free_electrons_eV": 3.12, "least_unscreened_plasma_energy_over_polarisations_eV": 2.84, "polarisation_of_plasmon_and_onset": "along c", "lowest_plasmon_eV": 13.66, "interband_onset_eV": null, "reflectance_percent": {"450 nm": 54, "550 nm": 55, "633 nm": 60, "650 nm": 60}, "permittivity_at_633_nm": {"ε1": -5.9, "ε2": 19}, "interband_ε2": {"0.5 eV": 83, "0.75 eV": 58, "1 eV": 41, "1.25 eV": 30, "1.5 eV": 24, "2 eV": 18, "3 eV": 13, "5 eV": 6.6}, "plasmonic_quality_−ε1/ε2_at_633_nm": 0.31, "colour_CIELAB": {"L*": 80, "a*": 1, "b*": 2, "C*": 2}, "sunlight_absorbed_by_an_opaque_piece_percent": 38, "daylight_through_a_10_nm_film_percent": 25, "width_of_hyperbolic_range_eV": 0.0, "absorption_of_a_small_sphere_in_water_um2_per_um3": {"400 to 700 nm": 17, "700 to 1350 nm": 5.1}, "mean_interband_ε2_from_800_to_2500_nm": 44}, "ground_state": {"method": "r²SCAN", "program": "dft", "energy_above_hull_meV_per_atom": 96, "magnetic_order": "none"}, "notes_on_the_results": {"notes": ["The free electrons' plasma energy is 3.12 eV (3.2 along a, 2.8 along b and 3.3 along c). The plasmon is given for light polarised along c, where the crystal conducts best. With the transitions between bands, the lowest plasmon lies at 13.66 eV, where that polarisation's ε₁ rises through zero and ε₂, with the free electrons' part, is 0.55.", "For light polarised along c, the ε₂ of the transitions between bands is already over 1 at 0.3 eV, the lowest energy that is looked at, so no onset is given. A clear window, in which it stays under 1 just above the plasmon, is looked for only where the plasmon lies under 5 eV.", "At 633 nm, by axis, ε is −5.5 + 21i along a, −11 + 18i along b and −1.8 + 18i along c. Depending on the polarisation, it reflects 60% along a, 66% along b and 54% along c, a contrast of 11 points by the unrounded values.", "The absorption of a small sphere of it in water has no strong, clear peak between 0.5 and 5 eV, but rises to 81 μm² per μm³ by 5 eV. The sphere's plasmon needs ε₁ near −3.5 and a small ε₂.", "From 6.94 eV to 7.54 eV, ε₁ is negative for one polarisation and positive for another, and that is the widest of several such stretches. But to count as hyperbolic it has to be larger in size than ε₂ in both, and no such range is 0.05 eV wide. Within that stretch it comes nearest at 7.08 eV, where ε is −1.5 + 3.9i along a, 0.37 + 3.2i along b and −0.56 + 3.8i along c."]}, "run_times": {"this_property": ["r²SCAN single point with independent-particle optics (6 atoms, 450 k-points, 225-point k-mesh for the optics, 102 bands, k·p interpolation between the k-points): 1.7 min on 4 vCPUs (Intel Xeon)."]}}